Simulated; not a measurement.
{"formula": "Cu3ZnGa", "space_group": "Cmcm", "property": "electric field gradients and quadrupole couplings", "method": {"name": "r²SCAN", "program": "dft", "known_error": "In our tests on 74 crystals, 83 quadrupole couplings of various elements lay typically 10% from the measured ones, and within 25% four times in five, though small ones can be far off."}, "notes": ["The gradients are for atoms at rest. Vzz is the tensor's principal value of largest size. A coupling is the size of eQVzz/h, for the isotope's tabulated quadrupole moment Q (Stone, IAEA, INDC(NDS)-0833, 2021). A site's number counts its element's sites in the structure's order."], "caution": "Some of these results are doubtful; see the notes after them.", "structure": {"cell": {"a": 4.13, "b": 11.727, "c": 5.331}, "sites": [["Cu", "4c", 0, 0.001, 0.25], ["Cu", "8f", 0, 0.1845, 0.5019], ["Zn", "4c", 0, 0.3775, 0.25], ["Ga", "4c", 0, 0.6223, 0.25]], "relaxed_in": "r²SCAN", "starting_structure": "a calculated one from the Alexandria database"}, "values": {"sites": {"Cu1": {"Vzz_1e21_V_per_m2": -3.65, "asymmetry": 0.37, "Vzz_axis": "along b", "isotope": "63Cu", "quadrupole_coupling_size_MHz": 19.4, "highest_NQR_line_MHz": 9.94}, "Cu2": {"Vzz_1e21_V_per_m2": -1.1, "asymmetry": 0.17, "Vzz_axis": "at 45° to its shortest bond (to Cu)", "isotope": "63Cu", "quadrupole_coupling_size_MHz": 5.83, "highest_NQR_line_MHz": 2.93}, "Zn": {"Vzz_1e21_V_per_m2": -3.3, "asymmetry": 0.08, "isotope": "67Zn", "quadrupole_coupling_size_MHz": 9.74, "highest_NQR_line_MHz": 2.92}, "Ga": {"Vzz_1e21_V_per_m2": -4.0, "asymmetry": 0.22, "isotope": "69Ga", "quadrupole_coupling_size_MHz": 16.5, "highest_NQR_line_MHz": 8.33}}}, "ground_state": {"method": "r²SCAN", "program": "dft", "energy_above_hull_meV_per_atom": 55, "magnetic_order": "none"}, "notes_on_the_results": {"notes": ["By Löwdin's projections, Cu1's d orbitals hold 9.78 electrons, and dxy + dx²−y² − (dxz + dyz)/2 − dz² is +0.01, with z along the axis of Vzz; Cu2's d orbitals hold 9.77 electrons, and dxy + dx²−y² − (dxz + dyz)/2 − dz² is −0.01, with z along the axis of Vzz. These counts move charge from anions to cations, so they compare only between sites with like neighbours, and to about 0.03 electron. A positive imbalance makes Vzz more positive, but uneven p orbitals, which aren't counted, often outweigh it.", "At Zn and Ga, a coarser mesh of k-points may change the gradient by up to a quarter, or by 0.04 × 10²¹ V/m² where it is small."]}, "run_times": {"this_property": ["r²SCAN single point with electric field gradients, 2 runs (10 atoms): 14 s (1,440 k-points) and 46 s (2,940 k-points) on 16 vCPUs.", "r²SCAN single point (10 atoms, 756 k-points): 30 s on 4 vCPUs (AMD EPYC).", "Together these used 18 vCPU-minutes."]}}